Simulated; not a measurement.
{"title": "A matched pair for the selective deposition of W: WCl₅, with Hacac as the inhibitor, on TiN(100) and on Al₂O₃", "precursor": "WCl₅ [tungsten pentachloride]", "inhibitor": "Hacac [acetylacetone (enol)]", "co-reactant": "H₂ [hydrogen]", "series": ["Selective deposition: each precursor, after Hacac [acetylacetone (enol)], on two surfaces. The first is bare TiN(100), and the second is amorphous Al₂O₃ with 7.2 OH per nm²", "Selective deposition: WCl₅ [tungsten pentachloride], after each inhibitor, on two surfaces. The first is bare TiN(100), and the second is amorphous Al₂O₃ with 7.2 OH per nm²"], "method": "Plane-wave PAW DFT, on periodic slabs. Learned potentials quenched any glass and proposed the poses and paths, and r²SCAN+rVV10 refined the lowest, so it gives the structures, bond lengths and charges. The other functionals' energies are single points on those structures, with hybrids only where the slab has a gap. A lower pose or path may exist, and only a few sorts of first reaction were searched. On a layer those were up to three sorts at what is left of the surface, and one attack on the inhibitor.", "known_errors": "Such calculations failed our test of whether they predict a measured selectivity. A kinetic rule, which we fixed beforehand, turned their energies into a call of growth on one surface, on the other, or with no selectivity. It was right for 22 of 50 published cases (44%), where always saying “no selectivity” is right for 25. Of the 25 selective cases it got 6 and had 3 backwards, and it called 9 of the other 25 selective. Where all the functionals agreed it was right for 19 of 38. On 24 further cases it got 11, as does that same guess. This tests the slabs, the energies and that rule together, and says nothing of any one energy's accuracy. The simpler comparisons of rates that are given here weren't tested themselves, and neither they nor the methods' agreement should be read as a forecast of whether or where a film grows. Each surface is one small, ideal patch, which is taken to stay as it is. A rate is that of the most reactive site that was found, however scarce, so a face with few such sites can seem as reactive as one with many. Steps, grain boundaries, dirt, later reactions, the precursor's decomposition in the gas and the growth of nuclei are left out, so a ratio of first steps' rates isn't a film's selectivity. This method's transition states missed our check against measurements: r²SCAN+rVV10 put 18 of 19, mostly of small molecules on silicon and metals, lower against the gas than experiments do, and was off by 0.38 eV on average (76% of their mean size, or 3.7 decades in a rate at 250 °C), and rev-vdW-DF2 by 0.30 eV (59%). A second check judged r²SCAN+rVV10's mean errors by pass marks that we fixed beforehand. Its measurements are mostly of small molecules, and its desorptions mostly of weakly bound ones, near 200 K. The 55 free-energy barriers to desorption from metals were 22% off, mostly too high, which passes, but is no better than guessing one value for all (rev-vdW-DF2 was 30% off, mostly too low, and misses). Without Au and Ag r²SCAN+rVV10's error is 32%, which would miss. The 31 on bare oxides and graphite were 18% off, which passes (rev-vdW-DF2 was 29% off, and misses). The 20 prefactors of desorption were 1.5 decades off, mostly too high, which only just passes, but is no better than guessing one value for all. The 16 free-energy barriers to a first reaction on metals were 26% off, mostly too low, which misses (rev-vdW-DF2 was 26% off, mostly too low, and misses). The 14 free-energy barriers to a layer's decomposition on metals were 51% off, mostly too high, which misses, and is no better than guessing one value for all (rev-vdW-DF2 was 50% off, and misses). The worst was four times too high, in a perfect layer that left its fragments no free site, and 3 more layers gave no value. The 10 chances that a precursor reacts at a collision were 4.2 decades off, too high in 8, which misses, and is no better than guessing one value for all (rev-vdW-DF2 was 4.0 decades off, too high in 8, and misses). About half of those references are our estimates from the dose that saturates a face, whereas the calculation is for its best site. The 12 chances that H₂ or CH₄ reacts at a collision with a metal were 1.6 decades off, too high in 12, which passes (rev-vdW-DF2 was 1.0 decades off, too high in 10, and passes). The 43 full layers' densities were 27% off, which misses. On metals the outcome was right for 42 of 43 molecules that react on heating, and 18 of 27 that leave whole, which misses. Another 5 of its slowest cases hadn't ended. No rate was checked for a precursor of Mo, Ru or Hf, on a native oxide, or for any precursor on a layer. The Al₂O₃ slab isn't in its lowest form. The values here count from the slab as it was prepared, unless they say otherwise.", "definitions": "Energies are electronic ones, in eV, with no zero-point term. A binding energy, a top and a reaction energy count from the surface and the molecule apart, and are negative where they lie lower. A reaction's top is its highest saddle, or what stands in for one, and its products may lie higher still. Its barrier is that top above the whole molecule's bound state, as it's given. No barrier was searched between that state and the gas or a path's start, so the desorption barrier is taken as the binding's size. A reaction's values are those of the site where its path was followed, and its product may lie lower at another. A table of the fastest reaction's rates takes each method's own fastest at each temperature. But on a layer each reaction's way in from the gas was followed too, and gives the top where it's the harder step. A layer's loss counts from the intact layer, with any co-reactant apart. It's that of one of the better-held molecules, so a weaker one may go sooner, and the last ones later. A method that has no value for it is given r²SCAN+rVV10's in the fates. Those and the uptakes are a freshly dosed layer's, before any co-reactant. A star marks what is bound to the surface, and ·H a molecule or ligand that has taken up a hydrogen.", "rates": {"about": "Rates are by transition-state theory, from each named method's energies on r²SCAN+rVV10's structures, with a value for each temperature. The spread is the range of the methods' logarithms. rev-vdW-DF2 and optB88-vdW are close kin, so their agreement shows little. Gases are ideal, with their translation, rigid rotation, symmetry number and spin. Calculated vibrations are r²SCAN+rVV10's harmonic ones, of the whole molecule and of the surface's light atoms that it engages. A small imaginary one counts as real, and any under 50 cm⁻¹ is raised to that. Vibrations from the clean face are r²SCAN+rVV10's harmonic ones for the same sort of state without the inhibitor, so they leave out any entropy that crowding takes. Estimated vibrations come from a rule of ours, which turns a gas's rigid motions into soft vibrations and is fitted to calculated ones, so their prefactors are only typical ones. On 919 calculated states, most of them outside that fit, it misses the free energy's thermal part by 12% on average (about 13-fold in a rate at 280 °C), and by far more with bulky ligands, so it's shifted to match a like calculated state where there is one. Every site is taken to cover 0.2 nm², to match the calculated one, to ignore its neighbours and to trap each molecule that strikes it while it's empty. Desorption follows from that by detailed balance. “At once” marks a constant over kT/h, about 10¹³ s⁻¹, where this theory fails and no spread is given. A reaction's rate is how fast an unreacted site is converted for good, if that were its only reaction. A product can fall back until its by-product leaves, or until a further step uses it up, which is assumed to take a second. Only the time that a site spends unreacted is counted, so a rate can exceed that step's. A layer's group that leaves as a molecule counts as lost only once it's in the gas. An H atom that splits off an arriving molecule on a metal is assumed not to return. The rate includes the wait for a molecule, so it can't exceed the collisions, and methods that all reach that limit may still differ on the barrier. Tunnelling, other conformers and a weakly bound molecule's free gliding are left out, so the spread isn't the whole error. These are single steps on an ideal face, and not rates of growth.", "celsius": [250, 400, 550], "pressures_Pa": {"precursor": 10, "inhibitor": 100, "co-reactant": 100}}, "surfaces": {"TiN(100)": {"is": "bare TiN(100)", "work_function_eV": {"r²SCAN+rVV10": 2.79}}, "Al₂O₃": {"is": "amorphous Al₂O₃ with 7.2 OH per nm²", "note": "This is one patch of 1.1 nm² of one glass, whose sites differ from each other and from other patches'.", "slab's_band_edges_from_the_vacuum_eV": {"r²SCAN+rVV10": {"highest_filled": -6.72, "lowest_empty": -2.14}, "HSE06-D3(BJ)": {"highest_filled": -7.6, "lowest_empty": -1.92}}}}, "precursor_on_the_clean_surfaces": {"TiN(100)": {"cell": "1.16 nm², 104 atoms before the gas, 3×3 k-points and 510 eV", "whole_molecule": {"held_by": "1 bond between its W and the face's N and 4 bonds between its Cl and the face's Ti", "shortest_distances_Å": {"its W to the face's N": 2.14, "its Cl to the face's Ti": 2.42}, "its_most_stretched_bond": "W–Cl, by 9%", "bader_charge_of_the_bound_molecule_e": -1.29, "binding_energy_eV": {"r²SCAN+rVV10": -5.82, "rev-vdW-DF2": -5.18, "optB88-vdW": -5.33, "spread": "0.64 eV (11%)"}, "vibrations": "calculated", "desorption": {"log10_prefactor_per_second_at_400_C": 19.2, "log10_rate_constant_per_second": {"r²SCAN+rVV10": [-35.5, -23.3, -15.6], "rev-vdW-DF2": [-29.3, -18.5, -11.6], "optB88-vdW": [-30.8, -19.7, -12.6], "spread": [6.2, 4.8, 4.0]}}}, "fastest_reaction_by_r²SCAN+rVV10_at_400_C": {"equation": "WCl₅ → WCl₄* + Cl*", "doubts": ["Some of these results are doubtful; see the notes after them."], "sort": "scission of its W–Cl bond", "lengths_at_its_top_Å": {"W–Cl, parting": 3.32}, "bader_charge_of_the_gas's_atoms_at_its_end_e": -1.61, "reaction_energy_eV": {"r²SCAN+rVV10": -5.9, "rev-vdW-DF2": -5.25, "optB88-vdW": -5.43, "spread": "0.65 eV (11%)"}, "vibrations": "calculated", "log10_prefactor_per_second_at_400_C": 12.8, "notes_on_the_results": {"doubts": ["By r²SCAN+rVV10 at 400 °C its product mostly falls back, so its rate rests on the assumed further step, and would be higher if that is quicker."]}}}, "Al₂O₃": {"cell": "1.11 nm², 111 atoms before the gas, 1×1 k-points and 540 eV", "doubts": ["Some of these results are doubtful; see the notes after them."], "whole_molecule": {"held_by": "1 bond between its W and the face's O and 4 hydrogen bonds between its Cl and the face's H", "shortest_distances_Å": {"its W to the face's O": 1.79, "its Cl to the face's H": 2.18}, "its_most_stretched_bond": "W–Cl, by 13%", "bader_charge_of_the_bound_molecule_e": -0.5, "binding_energy_eV": {"r²SCAN+rVV10": -2.66, "rev-vdW-DF2": -2.24, "optB88-vdW": -2.47, "HSE06-D3(BJ)": -2.87, "ωB97M-V": -2.92, "spread": "0.68 eV (26%)"}, "vibrations": "calculated", "desorption": {"log10_prefactor_per_second_at_400_C": 18.2, "log10_rate_constant_per_second": {"r²SCAN+rVV10": [-5.6, -0.3, 3.0], "rev-vdW-DF2": [-1.6, 2.8, 5.6], "optB88-vdW": [-3.8, 1.1, 4.2], "HSE06-D3(BJ)": [-7.7, -1.9, 1.7], "ωB97M-V": [-8.2, -2.3, 1.4], "spread": [6.6, 4.2]}}}, "fastest_reaction_by_r²SCAN+rVV10_at_400_C": {"equation": "O–H* + WCl₅ → O–WCl₄* + HCl", "doubts": ["Some of these results are doubtful; see the notes after them."], "sort": "exchange of its Cl with the face's O–H", "lengths_at_its_top_Å": {"O–H, parting": 1.29, "H–Cl, forming": 1.49, "W–O, forming": 1.86}, "reaction_energy_with_the_by_product_in_the_gas_eV": {"r²SCAN+rVV10": -1.63, "rev-vdW-DF2": -1.47, "optB88-vdW": -1.64, "HSE06-D3(BJ)": -1.86, "spread": "0.39 eV (24%)"}, "desorption_barrier_of_the_by_product_eV": {"r²SCAN+rVV10": 0.49, "rev-vdW-DF2": 0.42, "optB88-vdW": 0.5, "HSE06-D3(BJ)": 0.5, "spread": "0.08 eV (16%)"}, "vibrations": "calculated", "log10_prefactor_per_second_at_400_C": 13.6, "notes_on_the_results": {"doubts": ["Another proposed path, which might be lower, came to nothing in DFT."]}}, "other_reactions": [{"equation": "WCl₅ → WCl₄* + Cl*", "doubts": ["Some of these results are doubtful; see the notes after them."], "r²SCAN+rVV10": {"reaction_energy_eV": -1.82}, "notes_on_the_results": {"doubts": ["At 400 °C its product mostly falls back.", "Its product is only a shoulder just past the saddle, and no settled form of it was found.", "Its top has no imaginary vibration among the atoms that were moved, so it's very flat, or needs more of the face to move."]}}], "notes_on_the_results": {"doubts": ["2 of the face's protons moved to, or well towards, another atom under the bound molecule. The binding includes that, and no barrier to it was searched for."]}}}, "inhibitor_on_the_clean_surfaces": {"TiN(100)": {"cell": "1.16 nm², 104 atoms before the gas, 3×3 k-points and 540 eV", "whole_molecule": {"held_by": "2 bonds between its O and the face's Ti and 1 bond between its C and the face's Ti", "shortest_distances_Å": {"its O to the face's Ti": 1.99, "its C to the face's Ti": 2.27}, "its_most_stretched_bond": "C–O, by 14%", "bader_charge_of_the_bound_molecule_e": -1.17, "binding_energy_eV": {"r²SCAN+rVV10": -2.19, "rev-vdW-DF2": -1.7, "optB88-vdW": -1.95, "spread": "0.49 eV (22%)"}, "vibrations": "calculated", "desorption": {"log10_prefactor_per_second_at_400_C": 19.6, "log10_rate_constant_per_second": {"r²SCAN+rVV10": [-0.6, 4.0, 6.8], "rev-vdW-DF2": [4.1, 7.6, 9.7], "optB88-vdW": [1.8, 5.8, 8.3], "spread": [4.7, 3.6, 2.9]}}}, "fastest_reaction_by_r²SCAN+rVV10_at_400_C": {"equation": "Hacac → acac* + H*, by O–H scission, with the H going to the face's N", "doubts": ["Some of these results are doubtful; see the notes after them."], "sort": "scission of its O–H bond at the face's N", "lengths_at_its_top_Å": {"O–H, parting": 1.14, "H–N, forming": 1.37}, "bader_charge_of_the_gas's_atoms_at_its_end_e": -0.5, "vibrations": "calculated", "log10_prefactor_per_second_at_400_C": 14.4, "notes_on_the_results": {"doubts": ["By r²SCAN+rVV10 at 400 °C its H could return within a second, so its rate holds only if that H is carried off."]}}, "other_reactions": [{"equation": "Hacac → C₅H₇O₂* + H*, by C–H scission, with the H going to the face's N", "notes_on_the_results": {"doubts": ["At 400 °C its product mostly falls back."]}}]}, "Al₂O₃": {"cell": "1.11 nm², 111 atoms before the gas, 1×1 k-points and 540 eV", "whole_molecule": {"held_by": "1 bond between its O and the face's Al and 1 hydrogen bond between its O and the face's H", "shortest_distances_Å": {"its O to the face's Al": 1.96, "its O to the face's H": 1.96}, "bader_charge_of_the_bound_molecule_e": -0.01, "binding_energy_eV": {"r²SCAN+rVV10": -1.44, "rev-vdW-DF2": -1.28, "optB88-vdW": -1.52, "HSE06-D3(BJ)": -1.39, "ωB97M-V": -1.5, "spread": "0.24 eV (17%)"}, "vibrations": "calculated", "desorption": {"log10_prefactor_per_second_at_400_C": 18.6, "log10_rate_constant_per_second": {"r²SCAN+rVV10": [6.1, 8.9, 10.7], "rev-vdW-DF2": [7.7, 10.1, 11.7], "optB88-vdW": [8.3, 10.2], "HSE06-D3(BJ)": [6.6, 9.3, 11.0], "ωB97M-V": [5.6, 8.5, 10.3]}}}, "fastest_reaction_by_r²SCAN+rVV10_at_400_C": {"equation": "OH* + Hacac → acac* + H₂O", "sort": "condensation of its O–H with the face's O–H group", "lengths_at_its_top_Å": {"O–H, parting": 1.65, "H–O, forming": 0.99, "Al–O, forming": 2.44}, "reaction_energy_with_the_by_product_in_the_gas_eV": {"r²SCAN+rVV10": -0.27, "rev-vdW-DF2": -0.13, "optB88-vdW": -0.3, "HSE06-D3(BJ)": -0.29, "ωB97M-V": -0.36, "spread": "0.23 eV (85%)"}, "the_same_with_the_product_settled_to_a_lower_form_which_the_rates_do_not_use_eV": {"r²SCAN+rVV10": -0.67, "rev-vdW-DF2": -0.56, "optB88-vdW": -0.74, "HSE06-D3(BJ)": -0.71, "ωB97M-V": -0.78, "spread": "0.22 eV (33%)"}, "desorption_barrier_of_the_by_product_eV": {"r²SCAN+rVV10": 0.91, "rev-vdW-DF2": 0.77, "optB88-vdW": 0.84, "HSE06-D3(BJ)": 0.76, "ωB97M-V": 0.88, "spread": "0.15 eV (16%)"}, "vibrations": "calculated", "log10_prefactor_per_second_at_400_C": 13.1}, "other_reactions": [{"equation": "Hacac → acac* + H*, by O–H scission", "doubts": ["Some of these results are doubtful; see the notes after them."], "notes_on_the_results": {"doubts": ["At 400 °C its product mostly falls back.", "Another proposed path, which might be lower, came to nothing in DFT.", "Its reaction energy is that of a lower form of the product, to which no way was calculated."]}}]}}, "inhibitor_layers": {"TiN(100)": {"form": "a layer of C₅H₇O₂ from Hacac, held by O–Ti bonds (Hacac → C₅H₇O₂* + ½ H₂)", "doubts": ["Some of these results are doubtful; see the notes after them."], "molecules_in_the_cell": 6, "molecules_per_nm2": 3.4, "height_Å": 5.0, "bonds_to_the_face": {"O–Ti": {"for_each_molecule": 2.0, "mean_Å": 1.98}}, "share_of_the_face_hidden_from_above": 0.95, "widest_opening_from_above_Å": 0.7, "widest_opening_with_one_missing_Å": 2.2, "energy_of_adding_the_first_eV": {"r²SCAN+rVV10": -2.22, "rev-vdW-DF2": -1.87, "optB88-vdW": -2.12, "spread": "0.35 eV (16%)"}, "loss_by_H₂": {"equation": "C₅H₇O₂* + H₂ → Hacac + H*", "reaction_energy_with_the_by_product_in_the_gas_eV": {"r²SCAN+rVV10": 2.23, "rev-vdW-DF2": 1.91, "optB88-vdW": 2.25, "spread": "0.34 eV (15%)"}, "vibrations": "calculated", "log10_rate_per_molecule_per_second": {"r²SCAN+rVV10": [-11.6, -6.8, -4.0], "rev-vdW-DF2": [-9.2, -6.4, -4.7], "optB88-vdW": [-11.8, -7.1, -4.7], "spread": [2.6, 0.7, 0.7]}}, "notes_on_the_results": {"doubts": ["The program warned of the cell with 3 molecules (density in vacuum).", "The program warned of the cell with 4 molecules (density in vacuum).", "The program warned of the cell with 5 molecules (density in vacuum).", "The program warned of the cell with 7 molecules (density in vacuum).", "The program warned of the layer with a hole (density in vacuum)."]}}, "Al₂O₃": {"form": "a layer of C₅H₇O₂ from Hacac, held by O–Al bonds, in place of some of the face's OH (Hacac + OH* → C₅H₇O₂* + H₂O)", "molecules_in_the_cell": 4, "molecules_per_nm2": 3.6, "height_Å": 4.0, "bonds_to_the_face": {"O–Al": {"for_each_molecule": 2.0, "mean_Å": 1.92}}, "hydrogen_bonds": {"the face's O–H to its O": {"for_each_molecule": 0.5, "mean_Å": 2.01}}, "share_of_the_face_hidden_from_above": 0.92, "widest_opening_from_above_Å": 2.2, "widest_opening_with_one_missing_Å": 2.4, "face's_protons_left_in_the_cell": {"O–H": 4}, "energy_of_adding_the_first_eV": {"r²SCAN+rVV10": -0.67, "rev-vdW-DF2": -0.56, "optB88-vdW": -0.74, "HSE06-D3(BJ)": -0.71, "ωB97M-V": -0.78, "spread": "0.22 eV (33%)"}, "loss_by_heat": {"equation": "C₅H₇O₂* + H* → Hacac", "doubts": ["Some of these results are doubtful; see the notes after them."], "reaction_energy_with_the_by_product_in_the_gas_eV": {"r²SCAN+rVV10": 1.17, "rev-vdW-DF2": 1.03, "optB88-vdW": 1.34, "HSE06-D3(BJ)": 0.94, "ωB97M-V": 1.32, "spread": "0.40 eV (34%)"}, "vibrations": "calculated", "log10_rate_per_molecule_per_second": {"r²SCAN+rVV10": [3.4, 5.6, 7.0], "rev-vdW-DF2": [2.9, 5.2, 6.7], "optB88-vdW": [2.8, 5.2, 6.7], "HSE06-D3(BJ)": [4.0, 6.1, 7.4], "ωB97M-V": [2.9, 5.2, 6.7], "spread": [1.2, 0.9, 0.7]}, "notes_on_the_results": {"doubts": ["The layer is crowded, in that its weakest molecule gains 0.7 eV less than a lone one in r²SCAN+rVV10. Any one molecule's loss can relieve that, so a fast loss may only thin the layer."]}}, "loss_by_H₂": {"equation": "C₅H₇O₂* + H₂ → Hacac + H*", "doubts": ["Some of these results are doubtful; see the notes after them."], "reaction_energy_with_the_by_product_in_the_gas_eV": {"r²SCAN+rVV10": 2.18, "rev-vdW-DF2": 1.85, "optB88-vdW": 2.22, "HSE06-D3(BJ)": 1.83, "ωB97M-V": 2.35, "spread": "0.52 eV (24%)"}, "vibrations": "calculated", "log10_rate_per_molecule_per_second": {"r²SCAN+rVV10": [-13.4, -9.6, -7.2], "rev-vdW-DF2": [-13.2, -9.5, -7.1], "optB88-vdW": [-13.5, -9.7, -7.3], "HSE06-D3(BJ)": [-12.9, -9.2, -6.9], "ωB97M-V": [-13.3, -9.5, -7.1], "spread": [0.6, 0.5, 0.4]}, "notes_on_the_results": {"doubts": ["The layer is crowded, in that its weakest molecule gains 0.7 eV less than a lone one in r²SCAN+rVV10. Any one molecule's loss can relieve that, so a fast loss may only thin the layer."]}}}}, "precursor_on_a_full_layer": {"TiN(100)": {"cell": "1.78 nm², with 244 atoms in the slab and its layer, 2×2 k-points and a cutoff of 540 eV", "doubts": ["Some of these results are doubtful; see the notes after them."], "whole_molecule": {"held_by": "the charge that it has traded with the surface, with no bond or hydrogen bond, going by distances", "shortest_distances_Å": {"its Cl to an inhibitor's H": 2.63}, "height_of_its_W_above_the_undisturbed_layer's_highest_heavy_atom_Å": 3.2, "bader_charge_of_the_bound_molecule_e": -0.81, "binding_energy_eV": {"r²SCAN+rVV10": -1.79, "rev-vdW-DF2": -1.4, "optB88-vdW": -1.64, "spread": "0.39 eV (22%)"}, "vibrations": "estimated", "desorption": {"log10_prefactor_per_second_at_400_C": 17.0, "log10_rate_constant_per_second": {"r²SCAN+rVV10": [1.1, 6.9], "rev-vdW-DF2": [4.8, 7.6, 9.3], "optB88-vdW": [2.5, 5.8, 7.8]}}}, "fastest_reaction_by_r²SCAN+rVV10_at_400_C": {"equation": "[C₅H₇O₂]* + WCl₅ → Cl* + [C₅H₇O₂]WCl₄*, where the inhibitor's group is in square brackets", "doubts": ["Some of these results are doubtful; see the notes after them."], "sort": "an attack at the O that anchors the inhibitor, with a ligand going to the face's Ti", "lengths_at_its_top_Å": {"W–Cl, parting": 2.66, "W–O, forming": 2.51, "Cl–Ti, forming": 2.5}, "reaction_energy_eV": {"r²SCAN+rVV10": -1.2, "rev-vdW-DF2": -0.99, "optB88-vdW": -1.19, "spread": "0.21 eV (17%)"}, "vibrations": "estimated", "log10_prefactor_per_second_at_400_C": 10.6, "notes_on_the_results": {"doubts": ["By r²SCAN+rVV10 at 400 °C its product mostly falls back, so its rate rests on the assumed further step, and would be higher if that is quicker.", "Other bonds changed too, or an inhibitor was pushed up, and the energies include that."]}}, "other_reactions": [{"equation": "WCl₅ → WCl₄* + Cl*", "r²SCAN+rVV10": {"reaction_energy_eV": -0.99}, "notes_on_the_results": {"doubts": ["At 400 °C its product mostly falls back."]}}], "notes_on_the_results": {"doubts": ["The bound precursor is partly or wholly an ion, with no bond to the face or the layer. Such ions repel, so this binding holds only for about one to a cell, and doesn't show that they would fill the sites. No hybrid checked that transfer of charge, which semilocal functionals tend to overstate."]}}, "Al₂O₃": {"note": "These take the layer as given, though r²SCAN+rVV10 doesn't show it to stay at 250 or 400 or 550 °C.", "cell": "1.11 nm², with 159 atoms in the slab and its layer, 1×1 k-points and a cutoff of 540 eV", "not_searched": ["The clean face's reaction WCl₅ → WCl₄* + Cl* wasn't searched here."], "whole_molecule": {"held_by": "no bond or hydrogen bond, going by distances", "shortest_distances_Å": {"its Cl to an inhibitor's H": 2.62}, "height_of_its_W_above_the_undisturbed_layer's_highest_heavy_atom_Å": 1.8, "bader_charge_of_the_bound_molecule_e": -0.22, "binding_energy_eV": {"r²SCAN+rVV10": -0.67, "rev-vdW-DF2": -0.67, "optB88-vdW": -0.9, "HSE06-D3(BJ)": -0.74, "spread": "0.23 eV (34%)"}, "vibrations": "estimated", "desorption": {"log10_prefactor_per_second_at_400_C": 16.7, "log10_rate_constant_per_second": {"r²SCAN+rVV10": [11.6, 12.7, "at once"], "rev-vdW-DF2": [11.6, 12.8, "at once"], "optB88-vdW": [9.3, 11.0, 12.0], "HSE06-D3(BJ)": [10.9, 12.2, 13.0], "spread": [2.3, 1.8, null]}}}, "fastest_reaction_by_r²SCAN+rVV10_at_400_C": {"equation": "O–H* + WCl₅ → O–WCl₄* + HCl", "doubts": ["Some of these results are doubtful; see the notes after them."], "sort": "exchange of its Cl with the face's O–H", "lengths_at_its_top_Å": {"O–H, parting": 1.41, "H–Cl, forming": 1.43, "W–O, forming": 1.89}, "reaction_energy_with_the_by_product_in_the_gas_eV": {"r²SCAN+rVV10": -0.23, "rev-vdW-DF2": -0.13, "optB88-vdW": -0.39, "HSE06-D3(BJ)": -0.35, "spread": "0.26 eV (113%)"}, "desorption_barrier_of_the_by_product_eV": {"r²SCAN+rVV10": 0.21, "rev-vdW-DF2": 0.16, "optB88-vdW": 0.23, "HSE06-D3(BJ)": 0.29, "spread": "0.13 eV (62%)"}, "vibrations": "calculated and from the clean face and estimated", "log10_prefactor_per_second_at_400_C": 12.1, "notes_on_the_results": {"doubts": ["Its saddle wasn't followed down to the reactants and the products.", "The search drew one of the face's own O atoms 2.8 Å up, and the energies include that. No barrier to that was calculated.", "The search drew one of the face's own O atoms 2.5 Å up in the products, and the energies include that. No barrier to that was calculated.", "Other bonds changed too, or an inhibitor was pushed up, and the energies include that."]}}}}, "precursor_on_a_layer_with_one_molecule_missing": {"TiN(100)": {"cell": "1.78 nm², with 230 atoms in the slab and its layer, 2×2 k-points and a cutoff of 540 eV", "not_searched": ["No further reaction was searched, since in the learned potential the precursor reacts freely with the face itself."], "whole_molecule": {"held_by": "bonding of its Cl to the face's Ti, bonding of its W to an inhibitor's O and bonding of its W to the face's N", "shortest_distances_Å": {"its Cl to the face's Ti": 2.41}, "height_of_its_W_above_the_undisturbed_layer's_highest_heavy_atom_Å": -1.9, "bader_charge_of_the_bound_molecule_e": -1.3, "binding_energy_eV": {"r²SCAN+rVV10": -2.79, "rev-vdW-DF2": -2.29, "optB88-vdW": -2.57, "spread": "0.50 eV (18%)"}, "vibrations": "estimated", "desorption": {"log10_prefactor_per_second_at_400_C": 19.6, "log10_rate_constant_per_second": {"r²SCAN+rVV10": [-6.4, -0.6, 3.1], "rev-vdW-DF2": [-1.7, 3.1, 6.1], "optB88-vdW": [-4.3, 1.0, 4.4], "spread": [4.7, 3.7, 3.0]}}}}, "Al₂O₃": {"note": "These take the layer as given, though r²SCAN+rVV10 doesn't show it to stay at 250 or 400 or 550 °C.", "cell": "1.11 nm², with 147 atoms in the slab and its layer, 1×1 k-points and a cutoff of 540 eV", "not_searched": ["The clean face's reaction WCl₅ → WCl₄* + Cl* wasn't searched here."], "whole_molecule": {"held_by": "bonding of its W to the face's O and hydrogen bonding of its Cl to the face's H", "shortest_distances_Å": {"its Cl to the face's H": 2.4, "its W to the face's O": 2.02}, "height_of_its_W_above_the_undisturbed_layer's_highest_heavy_atom_Å": -1.4, "bader_charge_of_the_bound_molecule_e": -0.25, "binding_energy_eV": {"r²SCAN+rVV10": -1.31, "rev-vdW-DF2": -0.95, "optB88-vdW": -1.28, "HSE06-D3(BJ)": -1.32, "spread": "0.37 eV (28%)"}, "vibrations": "estimated", "desorption": {"log10_prefactor_per_second_at_400_C": 17.8, "log10_rate_constant_per_second": {"r²SCAN+rVV10": [8.1, 9.9], "rev-vdW-DF2": [8.8, 10.8, 12.1], "optB88-vdW": [5.6, 8.4, 10.1], "HSE06-D3(BJ)": [8.0, 9.8]}}}}}, "comparison": {"about": "These are calculated steps on ideal slabs, and no forecast of whether or where a film grows, even where the methods agree. A rule that we built on such steps called 22 of 50 published cases of selective deposition rightly (44%), where always saying “no selectivity” gets 25. What follows comes from the same states as the rates above. The precursor's uptake is how often an empty site gains it for at least a second. Where the bound molecule stays that long, every collision is assumed to count, less any that a calculated saddle before that state turns back. Otherwise it's the collisions times the chance of its likeliest reaction that leaves its central atom there. It has a range where a product can fall back or carry that atom off, or where the whole molecule, if it ignored its neighbours, would fill most sites but leaves within a second, as the further step that uses that state up takes a second or no time. Where r²SCAN+rVV10 has a by-product leave within that second, its calculated exit is the further step, and gives no range. By our own criterion the inhibitor stays where a lone molecule takes the layer's form within 100 s at 100 Pa, and then can't return to the gas within a second. A form that loses an H to a metal, or an acidic one to a bare metallic nitride's N or a metal's adsorbed O (whose hop to the metal is assumed), stays instead unless it's over 0.2 eV uphill in free energy, with that H adsorbed or gone as H₂ at 0.1 Pa, and always where we lack the H's energy. The layer is then taken to be complete, unless heat removes one of its molecules, or takes one over the top of a scission on a metal (other than a β hydrogen's), within a second, which may only thin it, and the precursor then has no rate. Nor has it where a form that wouldn't last crosses such a top, or loses one of two fragments other than H, sooner than it returns to the gas. Otherwise, where no form stays the surface is taken to be clean, though a few molecules may still break there, and where only another form does, whose layer wasn't calculated, the precursor has no rate. A layer is full by our own cut-off on what a further molecule gains, and a missing molecule's site is as it was before the inhibitor came. Further bonds, cross-links and reactions of a molecule's leftover ligands are left out, and only a few sorts of loss were searched. A form that has given off a by-product is assumed not to return, though on a hydroxylated oxide it might, by taking a neighbouring OH's proton.", "the_inhibitor's_fate": {"TiN(100)": {"note": "These leave out its decomposition, which has no calculated rate.", "r²SCAN+rVV10": ["stays unless it decomposes", "stays unless it decomposes", "stays unless it decomposes"], "rev-vdW-DF2": ["stays unless it decomposes", "stays unless it decomposes", "stays unless it decomposes"], "optB88-vdW": ["stays unless it decomposes", "stays unless it decomposes", "stays unless it decomposes"]}, "Al₂O₃": {"r²SCAN+rVV10": ["thins or decomposes", "thins or decomposes", "thins or decomposes"], "rev-vdW-DF2": ["thins or decomposes", "thins or decomposes", "thins or decomposes"], "optB88-vdW": ["thins or decomposes", "thins or decomposes", "thins or decomposes"], "HSE06-D3(BJ)": ["thins or decomposes", "thins or decomposes", "thins or decomposes"], "ωB97M-V": ["thins or decomposes", "thins or decomposes", "thins or decomposes"]}}, "log10_of_the_precursor's_uptake_on_TiN(100)_over_that_on_Al₂O₃": {"without the inhibitor": {"r²SCAN+rVV10": [0.0, 0.0, 0.0], "rev-vdW-DF2": [0.0, 0.0, 0.0], "optB88-vdW": [0.0, 0.0, 0.0], "spread": [0.0, 0.0, 0.0]}}, "at_400_C": {"the inhibitor": "By r²SCAN+rVV10, on TiN(100) the inhibitor stays unless it decomposes, and on Al₂O₃ it thins or decomposes. On TiN(100) the layer's form lasts only if the H that it loses is carried off. On TiN(100) no rate is given for the layer's loss by heat. On Al₂O₃ heat removes a better-held molecule of the layer in about 10^-6 s (C₅H₇O₂* + H* → Hacac, +1.2 eV). What that leaves can differ from the calculated gap.", "without the inhibitor": "By r²SCAN+rVV10, on TiN(100) the precursor binds by 5.8 eV and stays, and is assumed to be taken up at every collision, which is an upper limit, as any barrier on its way in is left out. On Al₂O₃ the precursor binds by 2.7 eV and stays, and is assumed to be taken up at every collision, which is an upper limit, as any barrier on its way in is left out. Its calculated uptake is within tenfold on the two by all 3 methods. It's over 1 s⁻¹ on both by all 3 methods."}}, "run_times": {"about": "Measured hours of all the calculations that this pair draws on, most of which other records share. A card is a GPU.", "programs": ["dft", "dft", "PET-MAD-S 1.6.0", "simple-dftd3 1.7"], "r²SCAN+rVV10": {"core_hours": 1823.56}, "rev-vdW-DF2": {"core_hours": 149.85}, "optB88-vdW": {"core_hours": 167.96}, "HSE06-D3(BJ)": {"core_hours": 39.62, "card_hours": 0.13}, "ωB97M-V": {"core_hours": 26.41, "card_hours": 0.17}, "searches, and other runs": {"core_hours": 813.19, "card_hours": 0.3}}}